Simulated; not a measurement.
{"formula": "CdZnO2", "space_group": "P2_1", "property": "Bader charges", "method": {"name": "r²SCAN, with Bader's analysis of the density", "program": "our DFT code", "known_error": "In our tests on over 100 crystals, our DFT code's and VASP's mean charges of an element differed by 0.01 e in the median, and by about 0.3 e at most, in perchlorates, where our DFT code's match a calculation with all the electrons."}, "notes": ["A Bader charge is not an oxidation state: in a salt it's usually smaller, and in an alloy it also counts how the atoms share the space.", "Our own script averages the atoms' charges, and gives any maximum of the density on a bond between two like atoms of a non-metal or metalloid to those atoms.", "The remaining notes are on the crystal's structure and ground state.", "The gap of an oxide of Zn, Cd, In or tetravalent Sn in r²SCAN is often half the real one."], "caution": "The crystal's structure or ground state is in some doubt; see the notes after the results.", "structure": {"cell": {"a": 3.071, "b": 5.364, "c": 6.122, "beta": 96.92}, "sites": [["Cd", "2a", 0.0382, 0, 0.1223], ["Zn", "2a", 0.3167, 0.9695, 0.5982], ["O", "2a", 0.2306, 0.3342, 0.5809], ["O", "2a", 0.459, 0.8204, 0.8863]], "relaxed_in": "r²SCAN", "starting_structure": "a calculated one from the Alexandria database"}, "values": {"mean_charges_e": {"Cd": 1.24, "Zn": 1.25, "O": -1.25}, "mean_basin_volumes_Å3": {"Cd": 14.4, "Zn": 10.5, "O": 12.6}}, "ground_state": {"method": "r²SCAN", "program": "our DFT code", "energy_above_hull_meV_per_atom": 94, "magnetic_order": "none"}, "notes_on_the_results": {"notes": ["The remaining notes are on the crystal's structure and ground state.", "Another structure of this formula, one from Alexandria in space group Pna2_1, lies 53 meV per atom below the crystal."]}, "run_times": {"this_property": ["Our DFT code, r²SCAN single point with Bader charges (8 atoms, 360 k-points): 27 s on 4 vCPUs (AMD EPYC)."]}}